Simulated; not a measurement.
{"formula": "KSmGeSe4", "space_group": "P2_1", "property": "quasiparticle band gap", "method": {"name": "G₀W₀ from r²SCAN, without phonons or spin–orbit coupling", "program": "our DFT code", "known_error": "In our tests on six semiconductors with 4f electrons in the core, G₀W₀ from r²SCAN missed the measured optical gap by up to 0.5 eV, either way."}, "notes": ["The 4f electrons of Sm are held in the core, so this is the gap between the other bands, and any 4f level inside it is missed. There is no harder PAW file with that core, so every run has the usual one for Sm.", "Excitons absorb light below this gap: by some tens of meV in a covalent semiconductor, by up to several tenths of an eV in an oxide, and by 1 to 4 eV where molecular ions or separate groups, such as NO₂⁻ or VO₄³⁻, hold them.", "Our DFT code gives the quasiparticle levels, and our own scripts extrapolate them in plane waves and k-points and interpolate them onto a denser mesh of k-points.", "Coordinates of k are in the reciprocal axes of the conventional cell.", "The remaining notes are on the crystal's structure and ground state.", "Sm is calculated as trivalent, with its 4f electrons held in the core, so their moment and levels are left out. Its PAW file is pslibrary's, regenerated with an added f projector that was set by agreement with VASP.", "Sm's empty 4f level may really lie below the conduction band, and narrow the gap."], "structure": {"cell": {"a": 6.784, "b": 6.999, "c": 8.839, "beta": 107.94}, "sites": [["K", "2a", 0.249, 0, 0.4393], ["Sm", "2a", 0.2693, 0.0051, 0.9466], ["Ge", "2a", 0.2804, 0.472, 0.1801], ["Se", "2a", 0.0696, 0.4095, 0.9189], ["Se", "2a", 0.08, 0.4677, 0.3505], ["Se", "2a", 0.4651, 0.7302, 0.7702], ["Se", "2a", 0.4897, 0.7469, 0.2144]], "relaxed_in": "r²SCAN+rVV10", "starting_structure": "a measured one from the Crystallography Open Database"}, "values": {"band_gap_eV": 3.16, "gap_type": "indirect, but nearly direct", "valence_top_at": "Γ", "conduction_bottom_at": "zone-boundary point k = (0.5, 0, 0)", "least_direct_gap_eV": 3.2, "least_direct_gap_at": "Γ", "numerical_error_eV": 0.06, "quasiparticle_weight_at_valence_top": 0.78, "quasiparticle_weight_at_conduction_bottom": 0.8, "gap_between_the_same_states_in_r²SCAN_eV": 2.05, "gap_between_the_same_states_with_bare_exchange_eV": 8.2}, "measured": ["Measured: band gap 2.2 eV."], "ground_state": {"method": "r²SCAN+rVV10", "program": "our DFT code", "energy_above_hull_meV_per_atom": 0, "band_gap_eV": 2.03, "magnetic_order_without_4f_moments": "none"}, "notes_on_the_results": {"notes": ["G₀W₀ starts from r²SCAN without rVV10, whose gap on this structure is 2.04 eV.", "Other k-points, in another valley or along a flat band, lie so near an edge in energy that whether the gap is direct is too close to tell. Taken at face value, the conduction band is 0.02 eV higher at the zone-boundary point k = (0, 0, 0.5) than at the zone-boundary point k = (0.5, 0, 0).", "On 16 k-points, with the screening and the empty bands cut off at 100 eV, G₀W₀'s gap is an unconverged 3.08 eV. Extrapolating the mesh, from 8 and 16 points, changes that by −0.01 eV. Extrapolating the basis, by runs with harder PAW files and cutoffs of up to 260 eV on a coarser mesh, and by a remainder that is fitted to higher cutoffs in small cells, changes it by +0.10 eV. The numerical error is about ±0.06 eV, mostly from the basis."]}, "run_times": {"this_property": ["Our DFT code, G₀W₀@r²SCAN quasiparticle energies with their ground state, 3 runs (14 atoms): from 44 s (8 k-points, 1,005 bands, 100 eV screening cutoff) to 84 s (16 k-points, 1,005 bands, 100 eV screening cutoff) on 16 vCPUs, summing to 3.0 min.", "Our DFT code, G₀W₀@r²SCAN quasiparticle energies with their ground state, 2 runs (14 atoms, 2 k-points): 26 s (1,005 bands, 100 eV screening cutoff) and 37 s (1,074 bands, 105 eV screening cutoff) on 4 vCPUs.", "Our DFT code, G₀W₀@r²SCAN quasiparticle energies with their ground state (14 atoms, 2 k-points, 3,899 bands, 260 eV screening cutoff): 69 s on 60 vCPUs (AMD EPYC).", "Our DFT code, r²SCAN+rVV10 single point with band energies (14 atoms, 24 k-points, bands at 4 k-points): 32 s on 4 vCPUs (Intel Xeon Platinum 8259CL).", "Together these used 2.0 vCPU-hours."]}}